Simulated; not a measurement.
{"formula": "CuVO4", "space_group": "Imma", "property": "effective masses", "method": {"name": "r²SCAN+rVV10 without spin–orbit coupling or phonons, as the bare bands' conductivity masses, averaged over each edge's carriers at 300 K", "program": "Our DFT code and BoltzTraP2 26.3.1", "known_error": "We have no test on the edges of a gap that may lie between d levels, whose masses depend strongly on the functional."}, "notes": ["A carrier's mass is the harmonic mean over directions.", "The distance to the next band is the least at one k-point, among the states within 0.1 eV of the edge.", "Coordinates of k are in the reciprocal axes of the conventional cell."], "caution": "Some of these results are doubtful; see the notes after them.", "structure": {"cell": {"a": 5.588, "b": 6.104, "c": 7.448}, "sites": [["Cu", "4c", 0.25, 0.25, 0.25], ["V", "4e", 0, 0.25, 0.711], ["O", "8h", 0, 0.057, 0.2327], ["O", "8i", 0.2406, 0.25, 0.5796]], "relaxed_in": "r²SCAN+rVV10", "starting_structure": "a calculated one from the Alexandria database"}, "values": {"electron_mass_mₑ": 2.9, "electron_masses_by_direction_mₑ": {"along b": 1.2, "along a": 7.4, "along c": 48}, "electron_density_of_states_mass_mₑ": 10, "effective_density_of_conduction_states_at_300_K_per_cm3": 8.5e+20, "conduction_bottom_at": "near k = (0.06, 0.54, 0)", "distance_to_the_next_conduction_band_eV": 0.39, "hole_mass_mₑ": 1.9, "hole_masses_by_direction_mₑ": {"along b": 0.9, "along a": 2.3, "along c": 19}, "hole_density_of_states_mass_mₑ": 3.1, "effective_density_of_valence_states_at_300_K_per_cm3": 1.4e+20, "valence_top_at": "Γ", "distance_to_the_next_valence_band_eV": 0.23}, "ground_state": {"method": "r²SCAN+rVV10", "program": "our DFT code", "energy_above_hull_meV_per_atom": 83, "magnetic_order": "none"}, "repeats": [{"of": "a calculation of effective masses", "report": ["Carrier masses, on the structure that our DFT code relaxed, by BoltzTraP2 on VASP's bands in r²SCAN+rVV10 without spin–orbit coupling, whose gap is 0.43 eV. They are averaged over the carriers in all of a band edge's valleys at 300 K, with one relaxation time. Below, k is in the reciprocal axes of the conventional cell.", "Electrons, whose edge lies at a point near k = (0.06, 0.54, 0): 1.14 mₑ along b, 7.48 along a and 46.6 along c, with a harmonic mean of 2.90. Their density-of-states mass, with all bands and valleys, is 10.4 mₑ. At the edge's own wavevector, the next band lies 1.28 eV higher. Among the states within 0.1 eV of the edge, that vertical distance falls to about 0.38 eV.", "Holes, whose edge lies at Γ: 0.89 mₑ along b, 2.34 along a and 18.2 along c, with a harmonic mean of 1.87. Their density-of-states mass, with all bands and valleys, is 3.10 mₑ. At the edge's own wavevector, the next band lies 0.43 eV lower. Among the states within 0.1 eV of the edge, that vertical distance falls to about 0.24 eV.", "Each run chooses its own uniform k-mesh, which here has 432 points, so part of any difference from another run may be the mesh's."], "run_times": {"this_calculation": ["BoltzTraP2, band interpolation and Boltzmann transport (12 atoms, 5 bands, 595 irreducible k-points): 41 s on 4 vCPUs (AMD EPYC)."]}}], "notes_on_the_results": {"notes": ["The gap of these bands, 0.46 eV, is well under HSE06's with spin–orbit coupling, 1.88, but HSE06 can overstate the gaps of such compounds, so either may be the nearer.", "The remaining notes are on the crystal's structure and ground state.", "Learned potentials relaxed some other structures of this formula and put them higher, and DFT didn't calculate them, so one may still be lower.", "In r²SCAN+rVV10, a gap as narrow as this crystal's is often half the real one, or less."]}, "run_times": {"this_property": ["Our DFT code, r²SCAN+rVV10 single point with band energies, 5 runs (12 atoms, 192 k-points): from 5 s (bands at 77 k-points) to 11 s (bands at 320 k-points) on 16 vCPUs (AMD EPYC), summing to 35 s.", "Our DFT code, r²SCAN+rVV10 single point with band energies, 2 runs (12 atoms, 192 k-points): 9 s (bands at 14 k-points) and 9 s (bands at 1 k-point) on 4 vCPUs (AMD EPYC).", "BoltzTraP2, band interpolation and Boltzmann transport (12 atoms, 5 bands, 589 irreducible k-points): 51 s on 4 vCPUs (AMD EPYC).", "Together these used 14 vCPU-minutes."]}}